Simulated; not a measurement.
{"formula": "BaCuRuO5", "space_group": "C2/c", "property": "Mössbauer parameters", "of": {"nucleus": "99Ru"}, "method": {"name": "r²SCAN", "program": "dft", "known_error": "In our tests its isomer shifts missed 11 measured ones by 0.06 mm/s on average, of a range of 1.9."}, "notes": ["The parameters are for atoms at rest. Velocities are for the γ ray of 89.4 keV. They are calculated without the U, on the structure and in the magnetic order that r²SCAN+U gave. The coupling is eQVzz, for the excited level's tabulated quadrupole moment Q of +231 mb (Stone, IAEA, INDC(NDS)-0833, 2021).", "The hyperfine field rests on the calculated magnetic order, leaves out its orbital and dipolar parts, which can be as large, and isn't given as a value. In our tests on two oxides, with parallel spins, it was 0.9 and 2.9 times the measured one.", "The isomer shift is against Ru metal, from the density at the nucleus by a straight line that is fitted to the measured shifts of 11 sites. Four of those are complex ions, which we calculated in salts of our own choice. We haven't compared this nucleus's calculated couplings with measured ones.", "The gradients are those of the magnetic state, whose order, uneven filling of the orbitals or slight distortion can give a site a gradient or an asymmetry that the structure's symmetry forbids.", "The gradient at Ru depends on how its open d shell is filled, which spin–orbit coupling, left out here, can change. In our tests on four salts of Fe with nearly degenerate d orbitals, the splittings were mostly 1.6 to 3 times too large.", "The remaining notes are on the crystal's structure and ground state.", "r²SCAN+U can choose the wrong magnetic order, or give one to a crystal that really has none."], "caution": "The crystal's structure or ground state is in some doubt; see the notes after the results.", "values": {"sites": {"Ru": {"isomer_shift_mm_per_s": 0.24, "quadrupole_coupling_mm_per_s": 0.49, "Vzz_1e21_V_per_m2": 6.34, "asymmetry": 0.54, "Vzz_axis": "at 50° to its shortest bond (to O)", "contact_hyperfine_field_T": null}}}, "structure": {"cell": {"a": 6.476, "b": 9.521, "c": 7.297, "beta": 107.35}, "sites": [["Ba", "4e", 0, 0.3382, 0.25], ["Cu", "4e", 0, 0.6882, 0.25], ["Ru", "4a", 0, 0, 0], ["O", "4e", 0, 0.0586, 0.25], ["O", "8f", 0.0811, 0.1857, 0.5868], ["O", "8f", 0.2035, 0.4426, 0.9382]], "relaxed_in": "r²SCAN+U (U = 3 eV on Cu)", "starting_structure": "a calculated one from the Alexandria database"}, "ground_state": {"method": "r²SCAN+U", "program": "dft", "energy_above_hull_meV_per_atom": 120, "magnetic_order": "antiferromagnetic", "kind_of_order_is_decided_in_this_method": false}, "notes_on_the_results": {"notes": ["At Ru the calculation gives a contact hyperfine field of size 21.8 T.", "By Löwdin's projections, Ru's d orbitals hold 5.95 electrons, and dxy + dx²−y² − (dxz + dyz)/2 − dz² is +0.11, with z along the axis of Vzz. These counts move charge from anions to cations, so they compare only between sites with like neighbours, and to about 0.03 electron. A positive imbalance makes Vzz more positive, but uneven p orbitals, which aren't counted, often outweigh it.", "The remaining notes are on the crystal's structure and ground state.", "The magnetic order is undecided, since the lowest states are too close to rank with confidence.", "The electrons with a U may settle in several states, and this is the lowest that a search found in this cell.", "The crystal comes out as a metal with its U, which suits insulators: a U favours moments, and an order of charges or orbitals that would open a gap can be missed.", "The ground state leaves out spin–orbit coupling, which is strong on Ru, and can change or remove the moments, and with them the order and any gap."]}, "run_times": {"this_property": ["r²SCAN single point, 3 runs (32 atoms, spin-polarised): from 39 s (24 k-points) to 3.4 min (210 k-points) on 16 vCPUs (AMD EPYC), summing to 7.0 min.", "r²SCAN single point with electric field gradients, 2 runs (32 atoms, spin-polarised): 86 s (120 k-points) and 2.9 min (224 k-points) on 16 vCPUs (AMD EPYC).", "Together these used 3.0 vCPU-hours."]}}